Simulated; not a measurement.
{"formula": "FeRuO4", "space_group": "P2_1/c", "property": "surface energy and band edges", "of": {"face": "(0 0 1)", "termination": "2 O, with FeRu at 0.75 Å beneath it as cut"}, "method": {"name": "r²SCAN on a slab, with HSE06 for the band edges that are marked so", "program": "dft", "known_error": "Magnets with a gap are untested, and on ten faces of other crystals ionisation energies were on average 0.8 eV too low in r²SCAN and 0.4 eV off in HSE06, and up to 1.7 and 1.1 too low."}, "notes": ["The slab was started in the crystal's magnetic order, and no other was tried at the face.", "The band edges are the crystal's own, and leave out the face's states in the gap.", "The moments are sizes, for each element's outermost atoms, however deep those lie. Each is within a sphere whose radius is about 0.4 of its atom's shortest bond, so a change in that bond at the face changes the value by that alone.", "The cut breaks 8.1 Fe–O (1.97 Å) and 8.1 Ru–O (1.94 Å) bonds per nm², for the two new faces together.", "The slab's atoms weren't shaken in DFT, so any distortion that orders the orbitals at the face may have been missed. In our tests with a U on six faces whose ions have a choice of orbitals, shaking lowered two surface energies, by 12 and 23%.", "The slab is bare and stoichiometric. A learned potential (PET-OMat) chose its cut and starting positions, from which r²SCAN relaxed it, with its middle held. A reconstruction may have been missed.", "The remaining notes are on the crystal's structure and ground state.", "r²SCAN can choose the wrong magnetic order, or give one to a crystal that really has none."], "caution": "Some of these results are doubtful; see the notes after them.", "structure": {"cell": {"a": 5.459, "b": 4.518, "c": 5.473, "beta": 113.12}, "sites": [["Fe", "2a", 0, 0, 0], ["Ru", "2d", 0.5, 0, 0.5], ["O", "4e", 0.1606, 0.1985, 0.3542], ["O", "4e", 0.348, 0.7096, 0.6601]], "relaxed_in": "r²SCAN", "starting_structure": "a calculated one from the Alexandria database", "slab": {"atoms": 72, "thickness_A": 30.2, "surface_cell": {"a": 4.52, "b": 5.46, "gamma": 90.0}}}, "values": {"surface_energy_J_per_m2": 1.31, "ionisation_energy_eV": 6.15, "electron_affinity_eV": 5.82, "ionisation_energy_hse06_eV": 7.17, "electron_affinity_hse06_eV": 5.55, "gap_at_face_eV": 0.1, "filled_surface_states_above_valence_top_eV": 0.23, "tensile_surface_stress_averaged_over_directions_N_per_m": 1.2, "outer_atoms_move_out_from_slab_middle_A": {"O": -0.07}, "moment_within_spheres_of_topmost_atoms_μB": {"Fe": 3.41, "Ru": 1.13}, "their_moment_within_spheres_in_the_crystal_μB": {"Fe": 3.61, "Ru": 1.23}}, "ground_state": {"method": "r²SCAN", "program": "dft", "energy_above_hull_meV_per_atom": 0, "magnetic_order": "antiferromagnetic"}, "notes_on_the_results": {"notes": ["In r²SCAN+U (U = 2.5 eV on Fe) the crystal has a gap of 0.40 eV. Here it's relaxed and cut without the U, which our slabs keep only for closed shells, or for magnets with a clear gap. The slab's d or f electrons may still have settled in other orbitals than the crystal's, which isn't checked directly.", "Another cut of this face gives 1.21 J/m².", "The remaining notes are on the crystal's structure and ground state.", "In its magnetic order, a distortion shifts atoms by up to 0.05 Å, which is averaged out in the structure that is given.", "Without a U, the gap in r²SCAN of a compound with moments on an open d shell can be several times too narrow.", "The ground state leaves out spin–orbit coupling, which is strong on Ru, and can change or remove the moments, and with them the order and any gap."]}, "run_times": {"this_property": ["The learned potential PET-OMat, first guess at the structure, which DFT may not use (24 atoms): 9 s on 4 vCPUs (Intel Xeon).", "The learned potential PET-OMat, screening and relaxations of candidate slabs, 4 runs: from 86 s (at most 96 atoms, 1 face) to 5.2 min (at most 96 atoms, 10 faces) on 16 vCPUs (Intel Xeon), summing to 12 min.", "r²SCAN single point, 22 runs (spin-polarised): from 30 s (24 atoms, 168 k-points) to 15 min (96 atoms, 40 k-points, cell with vacuum) on 16 vCPUs, summing to 80 min.", "r²SCAN single point, 4 runs (144 atoms, 40 k-points, spin-polarised, cell with vacuum): 11 to 29 min each on 32 vCPUs (Intel Xeon), summing to 79 min.", "r²SCAN relaxation in a fixed cell, 12 runs (spin-polarised, cell with vacuum): from 1.7 min (72 atoms, 10 k-points, 7 steps) to 23 min (96 atoms, 24 k-points, 8 steps) on 16 vCPUs, summing to 75 min.", "r²SCAN relaxation in a fixed cell, 2 runs (144 atoms, 24 k-points, spin-polarised, cell with vacuum): 22 min (7 steps) and 34 min (16 steps) on 32 vCPUs (Intel Xeon).", "HSE06 single point with band energies (24 atoms, 32 k-points, bands at 7 k-points, spin-polarised): 1.9 min on 16 vCPUs (Intel Xeon).", "r²SCAN single point with band energies (24 atoms, 32 k-points, bands at 1 k-point, spin-polarised): 23 s on 4 vCPUs (Intel Xeon).", "r²SCAN single point with band energies, 5 runs (spin-polarised): from 23 s (24 atoms, 105 k-points, bands at 1 k-point) to 15 min (120 atoms, 21 k-points, bands at 18 k-points, cell with vacuum) on 16 vCPUs, summing to 38 min.", "HSE06 single point (96 atoms, 6 k-points, spin-polarised, cell with vacuum): 7.1 min on 32 vCPUs (AMD EPYC).", "HSE06 single point, 5 runs (spin-polarised, cell with vacuum): from 6.0 min (48 atoms, 12 k-points) to 20 min (72 atoms, 8 k-points) on 16 vCPUs, summing to 61 min.", "Together these used 148 vCPU-hours.", "These runs were for 6 cuts of its faces together."]}}